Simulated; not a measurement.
{"formula": "Mg3MnSe4", "space_group": "P-43m", "property": "magnetic ordering temperature, exchange couplings and magnons", "method": {"name": "r²SCAN+rVV10 fit to collinear orders' energies, with a classical Monte Carlo", "program": "The DFT code and UppASD 6.0.2", "known_error": "On insulators in our tests, it came within a quarter of the measured ordering temperature for 8 of 17, and was mostly too high."}, "notes": ["The couplings are from the energies of collinear orders, with the relaxed crystal held. 10 runs were made, in cells of up to 32 atoms. The k-meshes have 12 to 32 points.", "The Curie–Weiss temperature is much rougher than an ordering temperature, and can have the wrong sign where couplings compete.", "A coupling's neighbours are the number of such pairs that an atom of its first site has, on average.", "With the same couplings, quantum spins S would have mean-field and Curie–Weiss temperatures (S + 1)/S times as large as these classical ones.", "For Cr, Mn, Fe and Ni, r²SCAN's couplings are about 1.2 to 2.2 times too strong (judging by Alaei et al., arXiv:2504.15764). Classical spins order too low, which partly hides that in the temperature.", "The remaining notes are on the crystal's structure and ground state.", "Without a U, the gap in r²SCAN+rVV10 of a compound with moments on an open d shell can be several times too narrow.", "r²SCAN+rVV10 can choose the wrong magnetic order, or give one to a crystal that really has none."], "caution": "Some of these results are doubtful; see the notes after them.", "values": {"neel_temperature_K": 4.6, "mean_field_temperature_K": 8.9, "curie_weiss_temperature_K": -27, "model_keeps_the_order": true, "magnon_bandwidth_meV": 1.7, "mean_spins_with_what_they_induce_μB": {"Mn": 5.0}, "chief_couplings": [{"pair": "Mn–Mn", "distance_Å": 5.91, "neighbours": 6, "spins": "67% opposed", "J_meV": -0.19}, {"pair": "Mn–Mn", "distance_Å": 8.36, "neighbours": 12, "spins": "67% opposed", "J_meV": -0.48}]}, "structure": {"cell": {"a": 5.908}, "sites": [["Mg", "3c", 0, 0.5, 0.5], ["Mn", "1a", 0, 0, 0], ["Se", "4e", 0.2482, 0.2482, 0.2482]], "relaxed_in": "r²SCAN+rVV10", "starting_structure": "a calculated one, made by putting other elements into a structure from the Materials Project or the Crystallography Open Database and relaxing it with the learned potential PET-OMat"}, "ground_state": {"method": "r²SCAN+rVV10", "program": "dft", "energy_above_hull_meV_per_atom": 33, "magnetic_order": "antiferromagnetic"}, "notes_on_the_results": {"notes": ["They are fitted to E = −Σ J e·e over pairs of unit vectors, so a positive J favours parallel spins. There are 2 couplings, out to 8.4 Å, which take in those of longer bonds. The fit misses the energies by 0.04 meV per spin, where those energies span 4.6 meV per spin.", "All of one atom's couplings add up to: Mn +2.29 meV. In such a sum each counts as positive where it favours this order. In the model, parallel spins lie 4.6 meV per spin above this order, with the structure held.", "In the model this order is stable against every small turn, so no spiral, canting or other order lies lower.", "The order's stiffness depends on distant couplings, which stand in for all longer ones, so the Monte Carlo's figure is rough. Couplings that oppose this order cancel 50% of those that favour it. The Monte Carlo's figure is sensitive to errors in that share.", "The magnons are from linear spin-wave theory without anisotropy, and long waves travel at 1.4 km/s in the fastest direction and 0.47 in the slowest. But the long waves depend too much on distant couplings for that to be given as a value."]}, "run_times": {"this_property": ["r²SCAN+rVV10 single point, 6 runs (16 atoms, spin-polarised): from 18 s (3×3×3 k-mesh) to 27 s (24 k-points) on 4 vCPUs (AMD EPYC), summing to 2.3 min.", "r²SCAN+rVV10 single point, 4 runs (32 atoms, spin-polarised): from 12 s (16 k-points) to 17 s (12 k-points) on 16 vCPUs (AMD EPYC), summing to 59 s.", "UppASD, classical Heisenberg Monte Carlo temperature scan with the model's ground state and spin waves (2 spins and 18 couplings per cell, supercells of some thousands of spins): 27 s on 16 vCPUs (AMD EPYC).", "Together these used 32 vCPU-minutes."]}}